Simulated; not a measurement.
{"material": "amorphous SiO₂/largely crystalline HfO₂ with an oxide layer of 50% Al and 50% Mg", "family": "dipole layers between amorphous silica and largely crystalline hafnia", "design": {"dopant": "Al", "codopant": "Mg", "share": 50}, "added_cations_1e14_per_cm2": {"Al": 3.63, "Mg": 3.63}, "method": "Learned potentials made this structure. NEP89 quenched the two films, and PET-MAD relaxed them, and then, with every mass set to 25 u, melted the middle of the stack at 5000 K, held it at 3200 K for 4.5 ps, cooled it to 1400 K in 9 ps and then to 100 K, and relaxed it. r²SCAN at 500 eV (PAW, Γ point, dipole correction) then relaxed it for up to 12 steps, towards 0.12 eV/Å. Atoms tagged 0 stayed where the potentials put them, and those tagged 2 moved as one body. The undoped stacks' and crystalline oxides' values were calculated beforehand in the DFT code, with the same PAW files. A threshold shift is the vacuum step of a blank, which is the same stack with a layer of HfO₂, less this stack's.", "check_against_measurements": "This method missed its check: for six elements, differences between mean shifts were 0.32 V off, where 0.25 was allowed and predicting no change gives 0.44. That supports a large change's direction, and not its size. The other quantities are unchecked. Measured with Al alone, in other stacks: +40 mV for each 10¹⁴/cm² (Suarez-Segovia et al., IEEE Electron Device Letters), and +0.12 V for 0.56 nm of its oxide (Zheng et al., IEEE Transactions on Electron Devices, 2022).", "limits": "There is no silicon channel, gate metal or fixed charge, and the layer was put at the interface by hand. The potentials have no explicit long-range electrostatics. PET-MAD's energies favour large dipoles more than r²SCAN's do, so it probably exaggerates differences between layers. The slab's free faces can set its gap. The melt's height is fixed by an assumed volume for each oxide, which the added thickness mostly repeats.", "note": "This is one small glass. Its step scatters from glass to glass by 0.6 to 1.2 V, depending on the layer, so only the mean of many is a prediction. A state's shares are as the DFT code divides it among the atoms, and another division would give other shares.", "zero_of_the_shifts": "The blank only adds HfO₂ to HfO₂, which should shift nothing, yet its vacuum step lies 0.26 ± 0.05 V from that of the stack with no layer, for an unknown cause. So the zero of these shifts is unsure by about that much, and those from the blank were mostly more negative than the measured ones.", "threshold_shift_of_all_cells_V": {"mean": -0.264, "standard_error": 0.083, "cells": 128, "mean_from_the_stack_with_no_layer": 0.0}, "r2SCAN": {"vacuum_step_hafnia_less_silica_eV": -1.524, "slab_gap_eV": 4.408, "highest_filled_state_shares": {"Si": 0.0, "O": 0.95, "Hf": 0.03, "Al": 0.02, "Mg": 0.0}, "lowest_empty_state_shares": {"Si": 0.0, "O": 0.39, "Hf": 0.61, "Al": 0.0, "Mg": 0.0}, "threshold_shift_V": -0.002, "largest_force_left_eV_per_angstrom": 0.105, "dopants": {"Al": {"effective_coordination_number": 3.92, "oxygen_bond_angstrom": 1.776, "share_of_its_oxygens_on_Si": 0.5, "share_of_its_oxygens_on_Hf": 0.5}, "Mg": {"effective_coordination_number": 4.1, "oxygen_bond_angstrom": 2.006, "share_of_its_oxygens_on_Si": 0.57, "share_of_its_oxygens_on_Hf": 0.5}}, "Si_O_Si_bridges": 41, "oxygens_on_one_Si": 14, "O_O_bonds": 0}, "structure_from_the_learned_potentials": {"cell_angstrom": [10.5, 10.5, 28.0], "elements": "Si Si O O Si O Si O Si Si O O O O O O Si O O Si O O Si O O O O O Si O O O O Si O O Si Si O O Si O Si Si O O Si Si O O O O O O Si O O O O O O O Si O O Si O Si Si O O Si O O O Hf Hf O Hf Hf O Hf Hf O O O O O O Hf O O O O O O O O O Hf Hf O O O Hf Hf O O O Hf O O O O Hf O Hf O O Hf Hf O Hf Hf Hf Hf O O O O O Hf O Hf O O O O O Hf O O O Hf O Al Mg Al O O Al O Mg O O O Mg Mg O O O Al", "tags": "101011110001111000100001101100000001100111100011101010011100011000010001112212221112122122111221222121121112122221211122121121211122221121211122111111111111111111", "positions_angstrom": [[10.153, 2.771, 12.259], [3.743, 7.962, 6.056], [0.514, 3.47, 13.465], [6.683, 7.696, 7.951], [8.141, 4.874, 12.044], [1.214, 7.819, 9.397], [8.136, 1.29, 14.21], [2.724, 5.642, 9.118], [7.82, 4.75, 7.109], [2.595, 2.684, 7.385], [5.491, 1.182, 6.222], [4.069, 0.924, 14.081], [6.674, 4.642, 11.354], [7.397, 8.942, 11.953], [6.925, 9.726, 9.406], [7.615, 5.301, 8.627], [2.109, 6.927, 8.365], [10.08, 1.79, 8.221], [6.57, 7.178, 10.261], [6.416, 6.373, 8.835], [4.412, 10.348, 8.184], [3.906, 3.559, 7.704], [4.159, 0.345, 6.648], [9.112, 1.723, 13.005], [10.154, 8.675, 13.264], [9.396, 4.462, 6.945], [4.949, 2.855, 12.416], [5.002, 0.182, 10.806], [6.806, 7.455, 6.339], [1.114, 6.364, 7.233], [6.284, 1.548, 8.718], [2.072, 2.208, 8.821], [2.573, 7.153, 5.203], [4.028, 4.717, 8.825], [5.128, 5.672, 8.172], [0.404, 2.004, 10.954], [10.398, 8.782, 9.284], [6.64, 1.864, 7.153], [7.368, 5.939, 6.083], [4.435, 5.39, 12.732], [2.492, 0.784, 14.728], [9.234, 3.842, 11.455], [7.489, 8.573, 10.35], [9.496, 8.738, 6.411], [3.752, 9.564, 5.756], [1.523, 3.654, 6.712], [5.22, 2.109, 13.8], [0.667, 1.468, 9.415], [4.423, 4.174, 10.276], [0.493, 5.216, 5.016], [7.898, 4.547, 13.604], [6.892, 3.44, 6.876], [7.906, 2.241, 15.479], [9.544, 8.254, 7.972], [1.056, 6.641, 5.641], [8.695, 6.367, 11.89], [9.168, 8.512, 10.359], [0.516, 10.299, 9.446], [3.296, 7.754, 7.62], [2.926, 1.389, 6.494], [8.011, 1.134, 6.756], [1.611, 10.493, 13.627], [5.131, 4.319, 11.72], [10.473, 7.84, 5.458], [5.292, 7.533, 5.723], [9.605, 1.288, 6.727], [10.063, 10.273, 6.346], [5.575, 0.203, 9.334], [0.107, 3.94, 6.008], [7.954, 8.522, 5.869], [10.096, 2.412, 5.619], [1.262, 8.873, 13.578], [8.063, 3.498, 18.156], [5.093, 8.599, 13.575], [1.881, 3.953, 21.167], [8.6, 0.452, 22.549], [7.049, 5.519, 17.805], [4.599, 7.458, 20.974], [3.354, 0.454, 22.559], [6.014, 2.204, 21.449], [7.999, 0.705, 17.851], [7.0, 9.352, 17.784], [1.794, 9.047, 17.272], [9.851, 3.956, 20.963], [8.265, 5.474, 16.297], [9.85, 0.455, 20.967], [4.65, 2.208, 22.925], [6.322, 9.156, 15.866], [4.599, 0.458, 20.971], [0.767, 5.704, 21.449], [0.462, 4.169, 16.853], [5.639, 5.65, 19.431], [5.675, 9.271, 19.321], [9.848, 7.456, 20.964], [1.88, 7.456, 21.169], [8.609, 10.348, 14.747], [9.898, 2.207, 22.923], [7.458, 9.205, 22.973], [7.457, 5.7, 22.978], [6.817, 2.294, 17.132], [6.014, 9.204, 21.451], [5.775, 2.19, 19.321], [2.484, 4.95, 15.475], [2.207, 2.205, 22.984], [9.672, 7.526, 18.841], [9.752, 0.296, 18.798], [8.02, 7.524, 14.295], [2.208, 9.205, 22.983], [0.62, 9.193, 19.245], [3.352, 7.454, 22.561], [7.129, 0.454, 21.157], [4.6, 3.962, 20.973], [1.879, 0.454, 21.171], [2.886, 10.295, 15.99], [0.767, 2.204, 21.452], [3.212, 2.244, 18.71], [4.415, 7.412, 18.787], [3.248, 5.478, 18.634], [9.899, 9.201, 22.923], [8.603, 7.451, 22.55], [9.905, 4.014, 18.69], [7.456, 2.202, 22.972], [4.314, 0.623, 18.913], [9.585, 8.867, 15.519], [0.766, 9.204, 21.452], [1.8, 5.772, 17.275], [7.13, 3.954, 21.159], [3.25, 9.402, 18.666], [0.079, 2.159, 19.187], [1.957, 2.143, 15.289], [7.126, 7.452, 21.165], [3.352, 3.954, 22.56], [9.898, 5.702, 22.92], [8.602, 3.952, 22.548], [0.619, 5.653, 19.209], [8.507, 9.165, 19.276], [4.649, 5.705, 22.935], [2.23, 7.998, 12.727], [2.206, 5.705, 22.98], [4.399, 3.837, 18.946], [8.581, 5.85, 19.031], [6.048, 7.347, 17.688], [4.651, 9.207, 22.929], [6.012, 5.702, 21.456], [3.104, 7.434, 17.124], [7.612, 5.738, 14.769], [5.786, 10.031, 12.398], [6.24, 7.904, 14.691], [5.45, 0.648, 17.209], [8.55, 8.141, 17.06], [8.723, 7.912, 12.619], [0.002, 10.144, 16.949], [3.928, 7.273, 12.722], [6.537, 1.081, 13.602], [5.891, 6.206, 15.009], [5.633, 4.04, 17.359], [4.792, 10.197, 15.554], [4.426, 4.863, 14.807], [1.108, 8.502, 15.188], [0.508, 7.362, 17.283], [5.268, 3.07, 15.048], [1.204, 3.688, 15.126]]}, "structure_after_r2SCAN": {"cell_angstrom": [10.5, 10.5, 28.0], "elements": "Si Si O O Si O Si O Si Si O O O O O O Si O O Si O O Si O O O O O Si O O O O Si O O Si Si O O Si O Si Si O O Si Si O O O O O O Si O O O O O O O Si O O Si O Si Si O O Si O O O Hf Hf O Hf Hf O Hf Hf O O O O O O Hf O O O O O O O O O Hf Hf O O O Hf Hf O O O Hf O O O O Hf O Hf O O Hf Hf O Hf Hf Hf Hf O O O O O Hf O Hf O O O O O Hf O O O Hf O Al Mg Al O O Al O Mg O O O Mg Mg O O O Al", "tags": "101011110001111000100001101100000001100111100011101010011100011000010001112212221112122122111221222121121112122221211122121121211122221121211122111111111111111111", "positions_angstrom": [[10.28, 2.677, 12.098], [3.743, 7.962, 6.056], [0.616, 3.416, 13.28], [6.683, 7.696, 7.951], [8.267, 4.698, 11.774], [1.206, 7.789, 9.407], [8.327, 1.03, 13.929], [2.726, 5.639, 9.112], [7.82, 4.75, 7.109], [2.595, 2.684, 7.385], [5.491, 1.182, 6.222], [4.327, 0.522, 13.719], [6.777, 4.453, 11.145], [7.415, 8.784, 11.931], [6.97, 9.731, 9.37], [7.615, 5.301, 8.627], [2.109, 6.927, 8.365], [10.08, 1.79, 8.221], [6.524, 7.167, 10.255], [6.416, 6.373, 8.835], [4.412, 10.348, 8.184], [3.906, 3.559, 7.704], [4.159, 0.345, 6.648], [9.279, 1.578, 12.769], [10.344, 8.453, 12.92], [9.396, 4.462, 6.945], [5.138, 2.609, 12.222], [5.023, 0.041, 10.787], [6.806, 7.455, 6.339], [1.114, 6.364, 7.233], [6.284, 1.548, 8.718], [2.072, 2.208, 8.821], [2.573, 7.153, 5.203], [4.028, 4.717, 8.825], [5.128, 5.672, 8.172], [0.584, 1.886, 10.899], [10.407, 8.752, 9.268], [6.64, 1.864, 7.153], [7.368, 5.939, 6.083], [4.718, 5.086, 12.823], [2.723, 0.551, 14.343], [9.375, 3.683, 11.192], [7.466, 8.551, 10.31], [9.496, 8.738, 6.411], [3.752, 9.564, 5.756], [1.523, 3.654, 6.712], [5.457, 1.75, 13.518], [0.706, 1.415, 9.358], [4.409, 4.172, 10.284], [0.493, 5.216, 5.016], [8.087, 4.326, 13.335], [6.892, 3.44, 6.876], [8.105, 1.979, 15.198], [9.544, 8.254, 7.972], [1.056, 6.641, 5.641], [8.786, 6.194, 11.594], [9.164, 8.461, 10.349], [0.52, 10.256, 9.37], [3.296, 7.754, 7.62], [2.926, 1.389, 6.494], [8.011, 1.134, 6.756], [1.826, 10.268, 13.257], [5.278, 4.118, 11.641], [10.473, 7.84, 5.458], [5.292, 7.533, 5.723], [9.605, 1.288, 6.727], [10.063, 10.273, 6.346], [5.589, 0.18, 9.321], [0.107, 3.94, 6.008], [7.954, 8.522, 5.869], [10.096, 2.412, 5.619], [1.435, 8.661, 13.236], [7.968, 3.36, 17.76], [5.156, 8.166, 13.584], [1.929, 3.781, 20.739], [8.648, 0.28, 22.121], [7.083, 5.413, 17.289], [4.647, 7.286, 20.546], [3.402, 0.282, 22.131], [6.062, 2.032, 21.021], [8.055, 0.563, 17.498], [7.11, 9.204, 17.443], [1.873, 8.87, 16.929], [9.899, 3.784, 20.535], [8.722, 5.171, 16.098], [9.898, 0.283, 20.539], [4.698, 2.035, 22.497], [6.646, 9.023, 15.462], [4.647, 0.286, 20.543], [0.815, 5.532, 21.021], [0.667, 3.922, 16.486], [5.746, 5.466, 18.975], [5.741, 9.108, 18.939], [9.896, 7.283, 20.536], [1.928, 7.284, 20.741], [8.861, 10.097, 14.391], [9.946, 2.035, 22.495], [7.506, 9.033, 22.545], [7.505, 5.528, 22.55], [6.82, 2.088, 16.706], [6.062, 9.032, 21.023], [5.808, 2.035, 18.866], [2.746, 4.744, 15.24], [2.255, 2.033, 22.556], [9.72, 7.316, 18.433], [9.818, 0.144, 18.385], [8.295, 7.237, 14.024], [2.256, 9.033, 22.556], [0.693, 9.014, 18.844], [3.4, 7.282, 22.133], [7.177, 0.282, 20.729], [4.648, 3.79, 20.545], [1.927, 0.282, 20.743], [3.003, 10.117, 15.669], [0.815, 2.032, 21.024], [3.279, 2.083, 18.256], [4.471, 7.265, 18.413], [3.286, 5.338, 18.34], [9.947, 9.028, 22.495], [8.651, 7.279, 22.122], [9.852, 3.88, 18.18], [7.504, 2.03, 22.544], [4.365, 0.455, 18.493], [9.755, 8.597, 15.196], [0.814, 9.032, 21.024], [1.884, 5.6, 16.942], [7.178, 3.782, 20.731], [3.322, 9.214, 18.318], [0.053, 2.031, 18.734], [2.328, 2.0, 14.778], [7.174, 7.28, 20.737], [3.4, 3.782, 22.132], [9.946, 5.53, 22.492], [8.65, 3.78, 22.12], [0.616, 5.481, 18.764], [8.59, 9.003, 18.885], [4.697, 5.533, 22.507], [2.404, 7.752, 12.414], [2.254, 5.533, 22.552], [4.447, 3.683, 18.524], [8.555, 5.709, 18.644], [6.059, 7.254, 17.28], [4.699, 9.035, 22.502], [6.06, 5.53, 21.028], [3.184, 7.26, 16.755], [8.082, 5.467, 14.561], [5.686, 9.693, 12.351], [6.533, 7.584, 14.526], [5.531, 0.352, 16.83], [8.615, 7.893, 16.71], [8.886, 7.752, 12.295], [0.095, 9.955, 16.573], [3.957, 6.847, 12.8], [6.77, 0.785, 13.286], [6.372, 5.876, 15.061], [5.583, 3.963, 16.856], [4.888, 9.716, 15.258], [4.794, 4.469, 14.891], [1.292, 8.302, 14.843], [0.574, 7.193, 16.861], [5.524, 2.585, 14.863], [1.461, 3.499, 14.845]]}, "run_times": ["melt and quench of 2 cells with the learned potential PET-MAD, 64 runs (162 atoms): 2,383 to 5,736 s each on 4 vCPUs (AMD EPYC, Intel Xeon).", "r²SCAN relaxation, 128 runs (162 atoms): 90 to 1,083 s each on 16 vCPUs (AMD EPYC, Intel Xeon).", "HSE06 single point, 4 runs (162 atoms): 473 to 665 s each on 16 vCPUs (AMD EPYC, Intel Xeon)."]}